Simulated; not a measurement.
{"formula": "Rb6Au2H3Br", "space_group": "C2/m", "property": "electric field gradients and quadrupole couplings", "method": {"name": "r²SCAN+rVV10", "program": "dft", "known_error": "These runs use's own PAW data, which differ from the ground state's."}, "notes": ["The gradients are for atoms at rest. Vzz is the tensor's principal value of largest size. A coupling is the size of eQVzz/h, for the isotope's tabulated quadrupole moment Q (Stone, IAEA, INDC(NDS)-0833, 2021). A site's number counts its element's sites in the structure's order.", "Spin–orbit coupling is left out, which can move the gradients at and beside Au. In our tests it moved some heavy elements' by next to nothing, and Bi's in Bi₂Se₃ by over half.", "Our tests had no ²H.", "The remaining notes are on the crystal's structure and ground state.", "In our tests on compounds of Rh, Ir, Pd, Pt or Au with oxygen or a halogen, the gap in r²SCAN+rVV10 was typically 30 to 50% narrower than HSE06's, which may itself be too wide."], "caution": "The crystal's structure or ground state is in some doubt; see the notes after the results.", "structure": {"cell": {"a": 19.953, "b": 4.616, "c": 8.807, "beta": 111.37}, "sites": [["Rb", "4i", 0.1501, 0, 0.1692], ["Rb", "4i", 0.1811, 0, 0.6302], ["Rb", "4i", 0.5095, 0, 0.7794], ["Au", "4i", 0.2961, 0, 0.053], ["H", "2a", 0, 0, 0], ["H", "4i", 0.3367, 0, 0.6159], ["Br", "2c", 0, 0, 0.5]], "relaxed_in": "r²SCAN+rVV10", "starting_structure": "a calculated one from the Alexandria database"}, "values": {"sites": {"Rb1": {"Vzz_1e21_V_per_m2": 2.23, "asymmetry": 0.41, "isotope": "87Rb", "quadrupole_coupling_size_MHz": 7.2, "highest_NQR_line_MHz": 3.7}, "Rb2": {"Vzz_1e21_V_per_m2": -1.15, "asymmetry": 0.03, "isotope": "87Rb", "quadrupole_coupling_size_MHz": 3.7, "highest_NQR_line_MHz": 1.85}, "Rb3": {"Vzz_1e21_V_per_m2": -1.44, "asymmetry": 0.8, "isotope": "87Rb", "quadrupole_coupling_size_MHz": 4.63, "highest_NQR_line_MHz": 2.55}, "Au": {"Vzz_1e21_V_per_m2": 22.0, "asymmetry": 0.22, "Vzz_axis": "at 89° to its shortest bond (to Au)", "isotope": "197Au", "quadrupole_coupling_size_MHz": 291, "highest_NQR_line_MHz": 147}, "H1": {"Vzz_1e21_V_per_m2": 0.059, "asymmetry": 0.54, "isotope": "2H", "quadrupole_coupling_size_MHz": 0.0041, "highest_NQR_line_MHz": 0.0036}, "H2": {"Vzz_1e21_V_per_m2": 0.042, "asymmetry": 0.63, "isotope": "2H", "quadrupole_coupling_size_MHz": 0.0029, "highest_NQR_line_MHz": 0.0026}, "Br": {"Vzz_1e21_V_per_m2": 1.26, "asymmetry": 0.38, "isotope": "79Br", "quadrupole_coupling_size_MHz": 9.42, "highest_NQR_line_MHz": 4.82}}}, "ground_state": {"method": "r²SCAN+rVV10", "program": "dft", "energy_above_hull_meV_per_atom": 30, "magnetic_order": "none"}, "notes_on_the_results": {"notes": ["By Löwdin's projections in the DFT code, Au's d orbitals hold 9.92 electrons, and dxy + dx²−y² − (dxz + dyz)/2 − dz² is −0.01, with z along the axis of Vzz. These counts move charge from anions to cations, so they compare only between sites with like neighbours, and to about 0.03 electron. A positive imbalance makes Vzz more positive, but uneven p orbitals, which aren't counted, often outweigh it.", "The gradient at Au is less sure than the known error says. Those of linear gold(I) were 11 to 38% too small, and those of square-planar gold(III) up to 1.9 mm/s off, most of all where the measured one is near zero.", "The remaining notes are on the crystal's structure and ground state.", "The crystal's relaxation moved far from the starting structure."]}, "run_times": {"this_property": ["r²SCAN+rVV10 single point with electric field gradients (12 atoms, 135 k-points): 16 s on 4 vCPUs (Intel Xeon).", "r²SCAN+rVV10 single point (12 atoms, 135 k-points): 18 s on 16 vCPUs (Intel Xeon).", "Together these used 5.9 vCPU-minutes."]}}